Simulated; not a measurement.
{"formula": "LiLaCe2N4", "space_group": "Cmcm", "property": "elastic stiffness", "method": {"name": "r²SCAN, from the stresses under strains of about 1% with the atoms relaxed, at 0 K", "program": "dft", "known_error": "In our tests of r²SCAN on semiconductors and insulators without moments, the bulk modulus was typically 6% from the measured one (167 crystals), and the shear modulus 4%, mostly too high (57)."}, "notes": ["The constants are the independent ones, in Voigt's notation, with x along a and y in the plane of a and b.", "The first three moduli are a polycrystal's, as Hill's means of Reuss's and Voigt's bounds, and they give the sound speeds and the Debye temperature. The hydrostatic bulk modulus is a single crystal's, in the limit of zero pressure. The minimum conductivity is Cahill's estimate of what vibrations alone would carry in the same solid fully disordered, at high temperature, and isn't the crystal's.", "An elastically stable crystal can still have unstable vibrations."], "values": {"bulk_modulus_GPa": 134, "shear_modulus_GPa": 60.2, "young_modulus_GPa": 157, "poisson_ratio": 0.3, "elastically_stable": true, "elastic_constants_GPa": {"C11": 274, "C12": 75.6, "C13": 86.9, "C22": 228, "C23": 88.6, "C33": 203, "C44": 69.4, "C55": 69.1, "C66": 30.6}, "density_g_per_cm3": 6.72, "hydrostatic_bulk_modulus_GPa": 133, "bulk_modulus_bounds_GPa": [133, 134], "shear_modulus_bounds_GPa": [56.2, 64.1], "universal_anisotropy_index": 0.72, "bulk_over_shear_modulus": 2.22, "young_moduli_along_x_y_z_GPa": [230, 183, 156], "linear_compressibilities_along_x_y_z_per_TPa": [2.0, 2.58, 2.94], "longitudinal_sound_speed_km_per_s": 5.64, "transverse_sound_speed_km_per_s": 2.99, "mean_sound_speed_km_per_s": 3.34, "debye_temperature_K": 405, "minimum_lattice_thermal_conductivity_W_per_m_K": 1.1}, "structure": {"cell": {"a": 3.57, "b": 11.562, "c": 11.541}, "sites": [["Li", "4c", 0, 0.162, 0.25], ["La", "4c", 0, 0.897, 0.25], ["Ce", "8f", 0, 0.368, 0.5582], ["N", "4a", 0, 0, 0], ["N", "4c", 0, 0.5519, 0.25], ["N", "8f", 0, 0.2618, 0.1118]], "relaxed_in": "r²SCAN", "starting_structure": "a calculated one from the Alexandria database"}, "ground_state": {"method": "r²SCAN", "program": "dft", "energy_above_hull_meV_per_atom": 0, "magnetic_order": "none"}, "notes_on_the_results": {"notes": ["The remaining notes are on the crystal's structure and ground state.", "At its size, the gap in r²SCAN is typically 20 to 40% too narrow, by our tests, and can be under half the real one."]}, "run_times": {"this_property": ["r²SCAN relaxation in a fixed cell for the elastic constants, 7 runs (16 atoms, 80 k-points): from 11 s to 63 s (both of those: 5 steps) on 16 vCPUs, summing to 2.7 min."]}}